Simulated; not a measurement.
{"formula": "LaYSe2", "space_group": "R-3m", "property": "plasma frequency and Fermi velocity", "method": {"name": "r²SCAN+rVV10", "program": "The DFT code and BoltzTraP2 26.3.1", "known_error": "In our tests on 28 metals, its plasma frequencies missed the measured ones by 13% in the median and were mostly too high, most of all in the magnets Fe and FeSn, at 1.7 and 2.6 times the measured."}, "notes": ["BoltzTraP2 interpolated the bands from 1513 irreducible k-points. The sums over the Fermi surface are at 300 K, without spin–orbit coupling. The plasma frequency is Drude's, unscreened. All electrons are taken to have one mean free path λ, which isn't calculated. Correlations that make electrons heavier are left out."], "structure": {"cell": {"a": 4.137, "c": 20.859}, "sites": [["La", "3a", 0, 0, 0], ["Y", "3b", 0, 0, 0.5], ["Se", "6c", 0, 0, 0.2434]], "relaxed_in": "r²SCAN+rVV10", "starting_structure": "a calculated one from the Alexandria database"}, "values": {"plasma_frequency_eV": 5.37, "rms_fermi_velocity_1e5_m_per_s": 7.48, "resistivity_times_mean_free_path_1e-16_ohm_m2": 13.5, "lowest_plasma_frequency_eV": 5.3, "highest_plasma_frequency_eV": 5.51, "resistivity_times_mean_free_path_along_best_axis_1e-16_ohm_m2": 12.9, "resistivity_times_mean_free_path_along_worst_axis_1e-16_ohm_m2": 13.8}, "ground_state": {"method": "r²SCAN+rVV10", "program": "dft", "energy_above_hull_meV_per_atom": 0, "magnetic_order": "none"}, "notes_on_the_results": {"notes": ["The plasma frequency is 5.30 eV in the ab plane and 5.51 along c, with a root mean square of 5.37. On their own k-mesh, these sums have 0.51 states per eV and atom at the Fermi level.", "The resistivity times λ is 13.8 × 10⁻¹⁶ Ω m² in the ab plane and 12.9 along c, with a harmonic mean of 13.5."]}, "run_times": {"this_property": ["r²SCAN+rVV10 single point with band energies, 5 runs (4 atoms, 500 k-points): from 12 s (bands at 98 k-points) to 20 s (bands at 320 k-points) on 4 vCPUs (AMD EPYC), summing to 76 s.", "r²SCAN+rVV10 single point with band energies, 2 runs (4 atoms, 500 k-points): 8 s (bands at 512 k-points) and 16 s (bands at 1,513 k-points) on 16 vCPUs (AMD EPYC).", "BoltzTraP2, band interpolation and Boltzmann transport, 4 runs (4 atoms, 3 bands): from 8 s (98 irreducible k-points) to 19 s (1,513 irreducible k-points) on 4 vCPUs (Intel Xeon), summing to 44 s.", "Together these used 14 vCPU-minutes."]}}